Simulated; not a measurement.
{"formula": "C4H8Br2N4", "space_group": "P2_1/c", "property": "refractive index and optical absorption", "method": {"name": "r²SCAN+rVV10 by independent particles, moved to HSE06's gap, without excitons, local fields, phonons or spin–orbit coupling", "program": "dft", "known_error": "In our tests on three crystals of molecules or rare-gas atoms the refractive index was 6 to 9% too high, partly because their relaxed cells are denser than the measured ones."}, "notes": ["Local fields, which are strong in a molecule or a molecular ion, would lower the index most along its bonds, and can halve the birefringence.", "The onsets rest on HSE06's gap, which is too narrow in such crystals, and leave out excitons, which lower a real edge and so take back much of that error, or reverse it. In our two tests, that gap lay 0.3 and 0.4 eV above the measured edge of absorption.", "Coordinates of k are in the reciprocal axes of the conventional cell.", "The remaining notes are on the crystal's structure and ground state.", "In a crystal of molecules, the gap in r²SCAN+rVV10 was typically 35 to 45% narrower than by G₀W₀ in our tests."], "caution": "Some of these results are doubtful; see the notes after them.", "values": {"refractive_index_at_long_wavelengths": 1.72, "electronic_permittivity": 2.96, "refractive_index_at_589_nm": 1.75, "refractive_index_at_589_nm_by_polarisation": {"at 55° from c": 1.65, "at 23° from a": 1.79, "along b": 1.8}, "birefringence_at_long_wavelengths": 0.147, "birefringence_at_589_nm": 0.156, "abbe_number": 37, "onset_of_direct_absorption_at_1_per_μm_eV": 4.9, "onset_above_band_gap_eV": 0.07, "onset_of_direct_absorption_at_10_per_μm_eV": 5.18, "direct_absorption_at_589_nm_per_μm": 0, "efficiency_of_an_ideal_solar_cell_0.5_μm_thick_by_direct_absorption_percent": 0.0}, "structure": {"cell": {"a": 11.517, "b": 5.485, "c": 15.235, "beta": 121.37}, "sites": [["C", "4e", 0.0012, 0.242, 0.1256], ["C", "4e", 0.1477, 0.1939, 0.2061], ["C", "4e", 0.3068, 0.0535, 0.6797], ["C", "4e", 0.3509, 0.174, 0.0974], ["H", "4e", 0.0287, 0.6679, 0.4496], ["H", "4e", 0.0666, 0.6765, 0.3497], ["H", "4e", 0.1607, 0.0016, 0.2282], ["H", "4e", 0.1818, 0.1963, 0.775], ["H", "4e", 0.3069, 0.6091, 0.2196], ["H", "4e", 0.3937, 0.0927, 0.0558], ["H", "4e", 0.4137, 0.6592, 0.0597], ["H", "4e", 0.4578, -0.0198, 0.3675], ["N", "4e", 0.24, 0.2427, 0.1698], ["N", "4e", 0.2666, 0.0689, 0.1189], ["N", "4e", 0.378, 0.0928, 0.6344], ["N", "4e", 0.4656, 0.5795, 0.1315], ["Br", "4e", 0.0381, 0.0931, 0.3974], ["Br", "4e", 0.3244, 0.6912, 0.3919]], "relaxed_in": "r²SCAN+rVV10", "starting_structure": "a measured one from the Crystallography Open Database"}, "ground_state": {"method": "r²SCAN+rVV10", "program": "dft", "energy_above_hull_meV_per_atom": 334, "magnetic_order": "none"}, "notes_on_the_results": {"notes": ["Every transition is moved up by 0.94 eV, which makes the least direct gap 4.90 eV, as in HSE06. The band gap in HSE06 is 4.83 eV, and without phonons nothing is absorbed between the two.", "The transition across r²SCAN+rVV10's least direct gap, at the zone-boundary point k = (0.5, 0.5, −0.5), is weak: its Kane energy 2|p|²/m is 0.10 eV, as a mean over polarisations. Several states lie at each end, and the Kane energy is summed over those at one end. The first transition at that point whose mean Kane energy is 1 eV or more lies 0.30 eV higher.", "The polarisations' onsets lie close together: their spread, from where one reaches 1 per μm to where all do, is 0.03 eV.", "Up to 12 eV, the mean ε₂, smoothed by 0.1 eV, has 5 peaks, of which the lowest in energy and the most prominent are 1.0 at 5.3 eV, 3.1 at 7.1 eV, 3.9 at 7.8 eV and 4.0 at 8.5 eV.", "Spin–orbit coupling, which is left out, narrows the band gap by 0.08 eV, and may move the onsets by as much."]}, "run_times": {"this_property": ["HSE06 single point with band energies (72 atoms, 8 k-points, bands at 4 k-points): 50 s on 32 vCPUs (Intel Xeon).", "r²SCAN+rVV10 single point with independent-particle optics (72 atoms, 30 k-points, 304 bands, k·p interpolation between the k-points): 99 s on 16 vCPUs (Intel Xeon).", "r²SCAN+rVV10 single point with independent-particle optics (72 atoms, 30 k-points, 1 k-point for the optics, 114 empty bands): 60 s on 16 vCPUs (Intel Xeon).", "Together these used 69 vCPU-minutes."]}}